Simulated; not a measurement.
{"formula": "CsIO3", "space_group": "R3m", "property": "the gap and the moments in a hybrid functional", "method": {"name": "a hybrid functional, starting from the crystal as relaxed in r²SCAN", "program": "dft", "settings": {"hybrid": "r2SCANh"}, "run_in": "r²SCANh", "as_run": ["The DFT code calculated the crystal as relaxed in r²SCAN, with no atom moved, in r²SCANh, which has 10% exact exchange at every range, with the rest of exchange and correlation from r²SCAN."], "in_general": "Bands and any moments are made self-consistent in the hybrid from the ground state's magnetic order, with atoms held and without spin–orbit coupling. The less a crystal screens, the more exact exchange it needs. In our tests against 125 nonmagnetic solids' measured gaps, HSE06 was mostly nearer where PBE0 gave under 5 eV, which averaged 0.5 too wide. PBE0 was nearer above. Beyond 6.5 eV both fell short. The DFT code gives the levels and the moments, and our own scripts find the band edges among them."}, "notes": ["The DFT code calculated the crystal as relaxed in r²SCAN, with no atom moved, in r²SCANh, which has 10% exact exchange at every range, with the rest of exchange and correlation from r²SCAN."], "values": {"band_gap_by_r²SCANh_in_eV": 4.2}, "structure": {"cell": {"a": 6.632, "c": 8.122}, "sites": [["Cs", "3a", 0, 0, 0], ["I", "3a", 0, 0, 0.4823], ["O", "9b", 0.1399, 0.8601, 0.3787]], "relaxed_in": "r²SCAN", "starting_structure": "a calculated one from the Open Quantum Materials Database"}, "notes_on_the_results": {"notes": ["Band gap (r²SCANh): 4.20 eV, direct, at the zone-boundary point k = (0, 1, 0.5). r²SCAN's own gap is 3.51 eV, and direct. Here k is in the reciprocal axes of the conventional cell."]}, "run_times": {"this_calculation": ["r²SCANh single point with band energies (5 atoms, 54 k-points, bands at 1 k-point): 9 s on 16 vCPUs (AMD EPYC)."]}}